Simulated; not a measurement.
{"formula": "Zr0.852Te0.148Se2", "space_group": "P-3m1", "property": "random alloy", "of": {"alloy": "Zr1-xTexSe2", "x": 0.148}, "method": {"name": "r²SCAN+rVV10 on a special quasirandom cell of 81 atoms, at 0 K and without the entropy of mixing; the gap is HSE06's without spin–orbit coupling, self-consistent on one k-point, plus what a dense mesh adds in the end members, and with degenerate band edges averaged", "program": "The DFT code, and icet 4.0 for the arrangement", "known_error": "In our tests on 150 semiconductors to which it gave 1 to 4 eV, HSE06 missed the measured gap by 0.3 eV on average, and was up to about 1 eV too narrow in ionic ones."}, "notes": ["In our tests two codes' mixing energies differed by up to 1.3 meV per atom, which here would be 0.03 eV in the interaction parameter.", "The cell holds only 4 Te atoms, so it is a rough stand-in for a random alloy, above all for the bowing.", "The distances are means over each shared site's 6 nearest atoms.", "The formation energy is relative to ω-Zr (lower in r²SCAN+rVV10 than its usual form), trigonal Te and trigonal Se.", "Coordinates of k are in the reciprocal axes of the conventional cell."], "values": {"band_gap_eV": 1.25, "band_gap_with_spin_orbit_eV": null, "gap_type": "indirect", "valence_top_at": "near k = (0, 0.09, 0.01)", "conduction_bottom_at": "L", "least_direct_gap_at_the_points_calculated_eV": 1.91, "bowing_at_this_x_eV": 0.15, "end_members_gaps_in_this_structure_eV": {"ZrSe2": 0.96, "TeSe2": 0.33}, "mixing_energy_meV_per_atom": 6.9, "interaction_parameter_eV_per_shared_site": 0.163, "formation_energy_eV_per_atom": -1.331, "density_g_per_cm3": 5.42, "volume_Å3_per_atom": 26.01, "volume_above_vegards_law_percent": 0.5, "mean_nearest_neighbour_distances_Å": {"Zr–Se": 2.7, "Te–Se": 2.77}}, "structure": {"cell": {"a": 3.821, "c": 6.171}, "sites": [[{"Zr": 0.852, "Te": 0.148}, "1a", 0, 0, 0], ["Se", "2d", "1/3", "2/3", 0.2542]], "relaxed_in": "r²SCAN+rVV10", "starting_structure": "one between the relaxed ZrSe2 and TeSe2, both begun in the structure of ZrSe2, which is a calculated one from the Materials Project"}, "ground_state": {"method": "r²SCAN+rVV10", "program": "dft", "energy_above_hull_meV_per_atom": 33}, "notes_on_the_results": {"notes": ["The gap with spin–orbit coupling has no value, since an end member's gap in r²SCAN+rVV10 is too narrow for the coupling's change to be told. Taken as it stands, the coupling's change of −0.05 eV would give 1.20 eV.", "The bowing is of the gap from near k = (0, 0.09, 0.01) to L, which is 0.98 eV in ZrSe2 and 2.92 in TeSe2.", "Among measured and predicted phases the hull is of ZrSe2 (P-3m1), ZrSe3 (P2_1/m) and Te, and lies 26 meV per atom below the end members in this structure, from which the mixing energy is taken.", "The structure is the supercell's average, in ZrSe2's symmetry, and the atoms lie up to 0.11 Å from its sites. A learned potential took the relaxation's first steps, and DFT finished it."]}, "run_times": {"this_property": ["r²SCAN+rVV10 single point, 2 runs (3 atoms): 4 s (144 k-points, spin-polarised) and 4 s (576 k-points) on 4 vCPUs (Intel Xeon).", "r²SCAN+rVV10 relaxation, 2 runs (3 atoms): 7 s (576 k-points, 2 steps) and 8 s (288 k-points, 7 steps) on 4 vCPUs (Intel Xeon).", "r²SCAN+rVV10 single point with band energies, 3 runs (3 atoms, 320 k-points): from 3 s (bands at 12 k-points) to 7 s (bands at 190 k-points) on 4 vCPUs (Intel Xeon), summing to 14 s.", "The learned potential PET-MAD, first guess at the structure, which DFT may not use (3 atoms): 13 s on 4 vCPUs (AMD EPYC).", "r²SCAN+rVV10 single point, 4 runs (3 atoms): from 9 s (196 k-points, spin-polarised) to 12 s (216 k-points) on 4 vCPUs (Intel Xeon), summing to 42 s.", "r²SCAN+rVV10 relaxation, 4 runs (3 atoms): from 5 s (144 k-points, 4 steps) to 18 s (243 k-points, 7 steps) on 4 vCPUs, summing to 47 s.", "r²SCAN+rVV10 relaxation (81 atoms, 2×2×2 k-mesh, 7 steps): 3.4 min on 16 vCPUs (Intel Xeon).", "r²SCAN+rVV10 single point with band energies, 5 runs (3 atoms): from 5 s (320 k-points, bands at 3 k-points) to 9 s (320 k-points, bands at 190 k-points) on 4 vCPUs, summing to 35 s.", "r²SCAN+rVV10 single point with band energies (81 atoms, 1 k-point, bands at 11 k-points): 2.6 min on 16 vCPUs (Intel Xeon).", "The learned potential PET-MAD, relaxations of the shaken end members, with the choice of their supercell (81 atoms): 71 s on 4 vCPUs (AMD EPYC).", "HSE06 single point with band energies, 4 runs (3 atoms, bands at 8 k-points): from 13 s (27 k-points) to 33 s (240 k-points) on 16 vCPUs (Intel Xeon), summing to 87 s.", "icet and the learned potential PET-MAD, search for a special quasirandom structure, and its relaxation to start DFT from (81 atoms): 35 s on 4 vCPUs (Intel Xeon).", "r²SCAN+rVV10+SOC single point with band energies, 2 runs (3 atoms, 27 k-points, bands at 8 k-points): 12 to 13 s each on 4 vCPUs (Intel Xeon).", "HSE06 single point with unfolded bands (81 atoms, 1 k-point, bands at 5 k-points): 66 min on 32 vCPUs (Intel Xeon).", "Together these used 38 vCPU-hours.", "Its runs, timed or not, include those on its pure end members."]}}